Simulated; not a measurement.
{"formula": "Ba5Sn4", "space_group": "C2/m", "property": "electric field gradients and quadrupole couplings", "method": {"name": "r²SCAN", "program": "dft", "known_error": "In our tests on 74 crystals, 83 quadrupole couplings of various elements lay typically 10% from the measured ones, and within 25% four times in five, though small ones can be far off."}, "notes": ["The gradients are for atoms at rest. Vzz is the tensor's principal value of largest size. A coupling is the size of eQVzz/h, for the isotope's tabulated quadrupole moment Q (Stone, IAEA, INDC(NDS)-0833, 2021). A site's number counts its element's sites in the structure's order.", "Spin–orbit coupling is left out, which can move the gradients at and beside Sn. In our tests it moved some heavy elements' by next to nothing, and Bi's in Bi₂Se₃ by over half."], "caution": "Some of these results are doubtful; see the notes after them.", "values": {"sites": {"Ba1": {"Vzz_1e21_V_per_m2": 24.2, "asymmetry": 0.28, "Vzz_axis": "at 89° to its shortest bond (to Sn)", "isotope": "137Ba", "quadrupole_coupling_size_MHz": 138, "highest_NQR_line_MHz": 70.0}, "Ba2": {"Vzz_1e21_V_per_m2": 3.1, "asymmetry": 0.22, "Vzz_axis": "at 22° to its shortest bond (to Sn)", "isotope": "137Ba", "quadrupole_coupling_size_MHz": 17.7, "highest_NQR_line_MHz": 8.92}, "Ba3": {"Vzz_1e21_V_per_m2": -4.02, "asymmetry": 0.11, "Vzz_axis": "at 68° to its shortest bond (to Sn)", "isotope": "137Ba", "quadrupole_coupling_size_MHz": 23.0, "highest_NQR_line_MHz": 11.5}, "Sn1": {"Vzz_1e21_V_per_m2": -19.4, "asymmetry": 0.66}, "Sn2": {"Vzz_1e21_V_per_m2": 15.8, "asymmetry": 0.73}}}, "structure": {"cell": {"a": 12.44, "b": 5.437, "c": 11.889, "beta": 112.76}, "sites": [["Ba", "2a", 0, 0, 0], ["Ba", "4i", 0.0963, 0, 0.3964], ["Ba", "4i", 0.2439, 0, 0.8242], ["Sn", "4i", 0.3882, 0, 0.3881], ["Sn", "4i", 0.4473, 0, 0.1686]], "relaxed_in": "r²SCAN", "starting_structure": "a calculated one from the Alexandria database"}, "ground_state": {"method": "r²SCAN", "program": "dft", "energy_above_hull_meV_per_atom": 27, "magnetic_order": "none"}, "notes_on_the_results": {"notes": ["At Sn1 and Sn2, a coarser mesh of k-points may change the gradient by up to a quarter, or by 0.04 × 10²¹ V/m² where it is small."]}, "run_times": {"this_property": ["r²SCAN single point with electric field gradients, 2 runs (9 atoms): 16 s (576 k-points) and 35 s (1,152 k-points) on 16 vCPUs (AMD EPYC)."]}}